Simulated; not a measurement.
{"step": "Al(C2H5)2* + ZrI4* → Al(C2H5)2I* + ZrI3*", "face": "D0₂₃-ZrAl₃(110)", "about": "Part of a network of reactions for the thermal atomic layer deposition of ZrAl3 on itself. The slab was cut from the crystal at rev-vdW-DF2's lattice (a = 4.007, c = 17.296 Å), and is 8.6 Å thick, with its lowest 57% of atoms held and Al outermost. In rev-vdW-DF2 it had the lowest surface energy of 26 endings of 5 low-index faces that aren't polar, each in its smallest cell, at chemical potentials midway between those of the film's equilibria with its two neighbouring solids. In rev-vdW-DF2's tests of this slab with Cl, CO and an adatom, a finer k-mesh than the energies' moved an energy of adsorption by up to 0.03 eV (1.9%), a wider cell (where the site was the same) by 0.01 eV (0.7%), and more held layers by 0.05 eV (3.6%), where the percentages are of those energies' mean size. The film is taken to be this form of the crystal, though it may grow in another, or be amorphous.", "method": "Plane-wave PAW DFT in our DFT code. rev-vdW-DF2 made the structures and vibrations, from starts that learned potentials proposed, and r²SCAN+rVV10, optB88-vdW and RPBE are single points on those structures. optB88-vdW is close kin to rev-vdW-DF2, so their agreement shows little, and RPBE has no dispersion, so it binds large fragments too weakly. A star marks what is adsorbed. Each fragment is alone in its cell on a clean face, where a film that grows is crowded and rough. Energies are electronic, with no zero-point energy unless they say so. The slab is Al110Zr30, with its lowest 80 atoms held, in a cell of 2.45 nm² by 27.5 Å, with a dipole correction. Its k-mesh is 2×2 shifted for structures and 2×2 shifted for energies, which are extrapolated from a Gaussian smearing of 0.2 eV. Each energy had a search for lower electronic states. rev-vdW-DF2's also tested for a magnet, and the other methods have spin only where it found one. Wavenumbers are with the slab held still, so by the reduced mass the stretch of a bond to one of its atoms is too low, by up to about half where that atom is much the lighter. Reactants and products are each at their lowest found, and apart, from runs that aren't among those timed here. For a metal complex that any cycle doses, a whole silane, H2, O2, O3 and N2O, that is only among the forms in which it lands from the gas. Atoms count as bonded within 1.22 times the sum of their covalent radii plus 0.1 Å, and hollows of different stacking aren't told apart.", "search": "The learned potential PET-MAD began 18 scans and 40 guesses with the bonds half made, and refined the lowest, which it also tried at 24 other places. Another learned potential climbed from 32 copies of the lowest tops. DFT tried 4 of the lowest paths, and a lower one may exist. Moves between sites and conformers are taken to be faster than the step. One calculator jumped between all these structures, which is the likely cause of any warning on its trajectory's energy.", "known_errors": ["Against 15 barriers of small molecules on Ru, Rh, Ir and NiAl, derived from measurements (three are those of functionals that match molecular beams, one of them RPBE), the mean absolute error was 0.41 eV (46% of the mean size) in rev-vdW-DF2, 0.50 (55%) in r²SCAN+rVV10, 0.35 (39%) in optB88-vdW and 0.16 (18%) in RPBE. On average rev-vdW-DF2 put the 7 from the gas 0.56 eV (77%) too low, the 5 splittings on the surface 0.29 eV (31%) too low and the 3 recombinations 0.28 eV (22%) too high. In rev-vdW-DF2, 29 differences between them of over 0.2 eV (0.87 on average) were 58% off, and 86% had the right sign. So rev-vdW-DF2 missed our pass mark (0.2 eV and 25%, with differences under 50% off and 85% right in sign). RPBE met it. Trends between faces are barely tested. No measured case had a halogen, a precursor or a large ligand, or was on Mo or a silicide.", "In all 26 whole reactions that were checked against tabulated enthalpies (of metal halides, carbonyls and RuO₄), all four methods put the way from the gaseous precursor to the film too far uphill, by a mean 1.6 to 1.9 eV a molecule (47% to 57% of the mean size). Their spread doesn't show this error, and how it's shared among the steps is unknown.", "A random 162 steps were searched again on PET-MAD alone, about three times as hard and from another seed. In rev-vdW-DF2 its top was over 0.1 eV lower (about 14% of a typical barrier) in 24, and that much higher in 11. Only 10 of the lower ones were converged saddles that lead to the products, and those were at most 0.5 eV lower.", "As a test of the program alone, VASP made r²SCAN+rVV10 single points on the same structures for 1099 steps of smaller fragments without spin. Its barriers differed from our DFT code's by a mean 0.004 eV (0.6% of their mean size), and by at most 0.03."], "outcome": "The top is a saddle that was converged on DFT's forces, with a negative curvature along its mode. DFT relaxations from its two sides gave the structures before and after it. Those could stop at 0.05 eV/Å, so either may be a shelf and no true minimum.", "in_rev-vdW-DF2": {"apart": {"ZrI4*": "Zr to 4 Al and 1 Zr; I to 1 Al (×4)", "ZrI3*": "Zr to 5 Al; I to 1 Al (×3)"}, "along_the_path": {"before": {"eV_against_the_top_on_the_structures_mesh": -0.21, "parting_Zr16–I20_Å": 2.96, "forming_Al1–I20_Å": 4.78, "bonded": "Al to 3 Al and 1 Zr; C to 1 Al; Zr to 4 Al and 1 Zr; I to 1 Al (×4)"}, "top": {"eV_against_the_top_on_the_structures_mesh": 0.0, "parting_Zr16–I20_Å": 4.61, "forming_Al1–I20_Å": 3.12, "bonded": "Al to 3 Al and 1 Zr; C to 1 Al; Zr to 4 Al and 1 Zr; I to 1 Al (×4)"}, "after": {"eV_against_the_top_on_the_structures_mesh": -0.06, "parting_Zr16–I20_Å": 5.16, "forming_Al1–I20_Å": 2.85, "bonded": "Al to 4 Al and 1 Zr; C to 1 Al; Zr to 4 Al and 1 Zr; I to 1 Al (×4)"}}, "at_the_top": {"bonds_to_the_slab_Å": {"Al1–Al(s)": [2.68, 2.98, 3.01], "Al1–Zr(s)": [2.84], "C2–Al(s)": [2.17], "Zr16–Zr(s)": [2.99], "Zr16–Al(s)": [3.02, 3.1, 3.14, 3.23], "I17–Al(s)": [3.06], "I18–Al(s)": [2.92], "I19–Al(s)": [2.81], "I20–Al(s)": [2.73]}, "own_bonds_Å": {"Al1–C2": 2.3, "C2–C5": 1.53, "Al1–C9": 2.0, "C9–C12": 1.53, "Zr16–I17": 2.79, "Zr16–I18": 2.86, "Zr16–I19": 2.89, "Al1–I20": 3.12}, "bader_charge_e": -1.58, "bader_charges_e": {"Al1": 1.15, "C2": -0.84, "C5": 0.02, "C9": -0.65, "C12": 0.03, "Zr16": 1.25, "I17": -0.55, "I18": -0.59, "I19": -0.63, "I20": -0.68}, "work_function_eV": {"clean": 4.21, "with_it": 4.24}, "d_band_centre_of_the_bonded_atoms_when_clean_eV": 1.24, "largest_move_of_a_slab_atom_Å": 0.24, "structure_Å": "Al1 0.00 0.00 1.31; C2 0.06 -2.17 2.07; H3 0.56 -1.52 2.81; H4 0.76 -3.03 2.08; C5 -1.31 -2.60 2.60; H6 -2.05 -1.79 2.54; H7 -1.27 -2.93 3.65; H8 -1.72 -3.44 2.00; C9 -0.94 0.88 2.84; H10 -0.65 1.94 2.74; H11 -2.02 0.86 2.59; C12 -0.72 0.42 4.28; H13 0.34 0.46 4.56; H14 -1.26 1.07 5.00; H15 -1.08 -0.60 4.45; Zr16 7.25 1.22 1.53; I17 5.98 3.45 2.62; I18 9.83 1.75 2.62; I19 7.13 -1.35 2.85; I20 2.80 0.62 2.56; Zr(s) 0.02 0.43 -1.49; Al(s) 2.24 1.50 0.04; Al(s) 0.12 -2.28 -0.09; Al(s) -2.39 -0.72 -0.38; Zr(s) 7.04 1.02 -1.44; Al(s) 4.76 -0.10 -0.03; Al(s) 7.12 -1.55 0.05; Al(s) 6.95 3.73 -0.27; Al(s) 9.48 2.22 -0.24"}}, "notes": ["Al(C2H5)2* has no energy, as it relaxed to Al(C2H5)* + C2H5*.", "Al(C2H5)2I* has no energy, as it relaxed to Al(C2H5)* + C2H5* + I*.", "Whatever has over nine atoms other than H is in a wider cell than the rest. Each energy is taken against its own cell's clean slab."], "run_times": ["a search for a fragment's poses with the learned potential PET-MAD (155 atoms): 2,174 s on 16 vCPUs (Intel Xeon).", "a search for a step's saddles with the learned potential PET-MAD (160 atoms): 5,946 s on 16 vCPUs (Intel Xeon).", "rev-vdW-DF2 search for a saddle and its ends in our DFT code, with the learned potential PET-MAD choosing the steps, 2 runs (160 atoms): 1,823 to 3,676 s each on 16 vCPUs (Intel Xeon).", "rev-vdW-DF2 relaxation of a slab in our DFT code (140 atoms): 65 s on 16 vCPUs (AMD EPYC).", "rev-vdW-DF2 single point on a slab in our DFT code, with a search for lower electronic states, 3 runs (140 to 160 atoms): 54 to 913 s each on 16 vCPUs (AMD EPYC, Intel Xeon).", "r²SCAN+rVV10 single point on a slab in our DFT code, with a search for lower electronic states, 2 runs (140 to 160 atoms): 318 to 1,186 s each on 16 vCPUs (Intel Xeon).", "optB88-vdW single point on a slab in our DFT code, with a search for lower electronic states, 2 runs (140 to 160 atoms): 87 to 109 s each on 16 vCPUs (Intel Xeon).", "RPBE single point on a slab in our DFT code, with a search for lower electronic states, 2 runs (140 to 160 atoms): 33 to 101 s each on 16 vCPUs (AMD EPYC, Intel Xeon).", "searches for saddles and their ends with a learned potential, and not DFT (160 atoms): 34 s on one shared H100.", "rev-vdW-DF2 force constants of an adsorbate by finite differences in our DFT code, 4 runs (160 atoms): 1,167 to 2,757 s each on 16 vCPUs (AMD EPYC, Intel Xeon)."]}